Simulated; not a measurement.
{"formula": "U2Al3C4", "space_group": "P6_3/mmc", "property": "orbital make-up of the electronic states", "method": {"name": "r²SCAN, with Löwdin's projections of the states", "program": "our DFT code", "known_error": "In our tests on 61 crystals, our DFT code and VASP agreed within 0.05 eV on a centre and 1 point on a share nine times in ten, but another choice of orbitals often changes a share by 10 to 60% of itself, and typically moves a centre by 0.1 eV, or by 0.3 for an early metal's d and 0.7 for a metal's p."}, "notes": ["Our DFT code projects the states on free atoms' orbitals, made orthogonal by Löwdin's method, and our own script averages over energy, so counts and shares are approximate.", "A shell's centre is the mean energy of the middle 80% of its filled states, over all its element's atoms, and its marks are the means around their 10% and 90% points. Its count includes its share of the bonds, so a formally empty shell has one too.", "Energies are from the Fermi level, and states are counted down to −12 eV, or −17 for U 6d, Al 3p and C 2p. A shell may have gaps between its marks, so its centre is a mean and needn't be a level. Weight in a distant band can pull a mark far out, and the centre too.", "In reality the 5f states of U are much changed by spin–orbit coupling and by correlation, which are left out, so their figures are only a rough guide.", "Densities of states are of both spins, and are converged to about 5%, except beside narrow peaks and in dips. Those at the Fermi level are averaged over about 0.1 eV, so beside a steep edge they take in its tail.", "The rest of the states lies in shells that aren't named, such as most elements' outer s, or in no orbital, as between the atoms. Most metals' empty p shells aren't projected on, so their neighbours' counts and shares take in part of that weight.", "The d shell of U is wide enough to take in part of the neighbours' states, so its weight in the filled states and at the Fermi level can be too high.", "The remaining notes are on the crystal's structure and ground state.", "A partly filled 5f shell has several states in r²SCAN, and a calculation can end in one that is up to 0.1 eV per atom above the lowest, with another gap and another ranking of the magnetic orders. In our tests, r²SCAN's volumes for metals with moments on uranium ran from 4% too small to 7% too large. In our tests against measurement, r²SCAN bound uranium's carbides too weakly, by 0.05 to 0.3 eV per atom, and most where they have least carbon.", "DFT can miss strong correlation in the 5f bands of uranium, so the real states at the Fermi level may be quite different.", "r²SCAN can give a metal moments that are too large, or that the real one lacks, and can choose the wrong order."], "caution": "The crystal's structure or ground state is in some doubt; see the notes after the results.", "structure": {"cell": {"a": 3.414, "c": 23.61}, "sites": [["U", "4f", "1/3", "2/3", 0.5635], ["Al", "2c", "1/3", "2/3", 0.25], ["Al", "4e", 0, 0, 0.165], ["C", "2a", 0, 0, 0], ["C", "2b", 0, 0, 0.25], ["C", "4f", "1/3", "2/3", 0.1358]], "relaxed_in": "r²SCAN", "starting_structure": "a calculated one from the Materials Project"}, "values": {"filled_shells": {"U 6d": {"electrons_per_atom": 2.6, "centre_eV": null, "lower_mark_eV": null, "upper_mark_eV": -0.5}, "U 5f": {"electrons_per_atom": 2.7, "centre_eV": -0.82, "lower_mark_eV": -3.2, "upper_mark_eV": -0.1}, "Al 3p": {"electrons_per_atom": 1.5, "centre_eV": null, "lower_mark_eV": null, "upper_mark_eV": -2.3}, "C 2p": {"electrons_per_atom": 3.4, "centre_eV": -3.22, "lower_mark_eV": -6.2, "upper_mark_eV": -1.4}}, "states_at_the_fermi_level_per_eV_per_atom": 0.74, "mean_states_per_eV_per_atom_in_ranges_from_the_fermi_level": {"−1.5 to 0 eV": 0.52, "−0.3 to 0 eV": 0.99, "0 to 0.3 eV": 0.37, "0 to 1.5 eV": 0.66}, "shares_at_the_fermi_level_percent": {"U 5f": 83, "U 6d": 9, "C 2p": 3, "Al 3p": 1, "the rest": 3}, "states_at_the_fermi_level_per_eV_per_atom_of_its_element": {"U 6d": 0.32, "U 5f": 2.77, "Al 3p": 0.019, "C 2p": 0.051}}, "ground_state": {"method": "r²SCAN", "program": "our DFT code", "energy_above_hull_meV_per_atom": 20, "magnetic_order": "antiferromagnetic"}, "notes_on_the_results": {"notes": ["Part of U 6d lies far down, among the s bands, which pull its lower mark down to −10.0 eV, and can pull its centre too, which comes out at −3.41 eV, so neither is given as a value.", "Part of Al 3p lies far down, among the s bands, which pull its lower mark down to −12.6 eV, and can pull its centre too, which comes out at −6.58 eV, so neither is given as a value.", "Within 1.5 eV of the Fermi level the density of states, per eV and atom and averaged over about 0.1 eV, is highest (1.63) at +1.45 eV. Within 1.5 eV of the Fermi level it is lowest (0.31) at +0.40 eV.", "The remaining notes are on the crystal's structure and ground state.", "The crystal's relaxation began in space group P6_3mc with 18 atoms in the primitive cell, and ended within 0.03 Å of the higher symmetry of space group P6_3/mmc.", "The ground state's moments on uranium are the spins alone, without the orbital moments that spin–orbit coupling brings. The real moments on uranium, and their order, may be quite different, and in many such metals they vanish."]}, "run_times": {"this_property": ["Our DFT code, r²SCAN single point with density of states (18 atoms, 432 k-points, 1,452-point k-mesh for the density of states, spin-polarised): 74 s on 16 vCPUs (AMD EPYC)."]}}